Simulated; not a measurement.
{"step": "Mo(NH3)Cl5* → Mo(NH3)Cl4* + Cl*", "face": "β-Mo₂N(001)", "about": "Part of a network of reactions for the thermal atomic layer deposition of Mo2N on itself. The slab was cut from the crystal at rev-vdW-DF2's lattice (a = 4.244, c = 7.987 Å), and is 10.3 Å thick, with its lowest 67% of atoms held and Mo and N outermost. In rev-vdW-DF2 it had the lowest surface energy of 12 endings with the film's own formula, of 8 low-index faces that aren't polar, each in its smallest cell. In rev-vdW-DF2's tests of this slab with Cl, CO and an adatom, a finer k-mesh than the energies' moved an energy of adsorption by up to 0.03 eV (1.3%), a wider cell (where the site was the same) by 0.01 eV (0.4%), and more held layers by 0.01 eV (0.6%), where the percentages are of those energies' mean size. In rev-vdW-DF2 3.5% of the bulk crystal's phonon modes are imaginary, down to 125i cm⁻¹, so it may distort, though this slab didn't. By that functional's static energies this ending would take up more N wherever the film is stable, so a lone fragment here binds to a face that would probably be partly covered. Vibrations are taken on a rigid slab, so by the reduced mass the stretch of a bond to one of its N, other than H's, can be a quarter or more too low. The film is taken to be this form of the crystal, though it may grow in another, or be amorphous.", "method": "Plane-wave PAW DFT in our DFT code. rev-vdW-DF2 made the structures and vibrations, from starts that learned potentials proposed, and r²SCAN+rVV10, optB88-vdW and RPBE are single points on those structures. optB88-vdW is close kin to rev-vdW-DF2, so their agreement shows little, and RPBE has no dispersion, so it binds large fragments too weakly. A star marks what is adsorbed. Each fragment is alone in its cell on a clean face, where a film that grows is crowded and rough. Energies are electronic, with no zero-point energy unless they say so. The slab is Mo72N36, with its lowest 72 atoms held, in a cell of 1.08 nm² by 27.5 Å, with a dipole correction. Its k-mesh is 2×2 shifted for structures and 3×3 shifted for energies, which are extrapolated from a Gaussian smearing of 0.2 eV. Each energy had a search for lower electronic states. rev-vdW-DF2's also tested for a magnet, and the other methods have spin only where it found one. Wavenumbers are with the slab held still, so by the reduced mass the stretch of a bond to one of its atoms is too low, by up to about half where that atom is much the lighter. Reactants and products are each at their lowest found, and apart, from runs that aren't among those timed here. Atoms count as bonded within 1.22 times the sum of their covalent radii plus 0.1 Å, and hollows of different stacking aren't told apart.", "search": "The learned potential PET-MAD began 18 scans and 40 guesses with the bonds half made, and refined the lowest, which it also tried at 24 other places. Another learned potential climbed from 32 copies of the lowest tops. DFT tried 3 of the lowest paths, and a lower one may exist. Moves between sites and conformers are taken to be faster than the step. One calculator jumped between all these structures, which is the likely cause of any warning on its trajectory's energy.", "known_errors": ["Against 15 barriers of small molecules on Ru, Rh, Ir and NiAl, derived from measurements (three are those of functionals that match molecular beams, one of them RPBE), the mean absolute error was 0.41 eV (46% of the mean size) in rev-vdW-DF2, 0.50 (55%) in r²SCAN+rVV10, 0.35 (39%) in optB88-vdW and 0.16 (18%) in RPBE. On average rev-vdW-DF2 put the 7 from the gas 0.56 eV (77%) too low, the 5 splittings on the surface 0.29 eV (31%) too low and the 3 recombinations 0.28 eV (22%) too high. In rev-vdW-DF2, 29 differences between them of over 0.2 eV (0.87 on average) were 58% off, and 86% had the right sign. So rev-vdW-DF2 missed our pass mark (0.2 eV and 25%, with differences under 50% off and 85% right in sign). RPBE met it. Trends between faces are barely tested. No measured case had a halogen, a precursor or a large ligand, or was on Mo or a silicide.", "In all 26 whole reactions that were checked against tabulated enthalpies (of metal halides, carbonyls and RuO₄), all four methods put the way from the gaseous precursor to the film too far uphill, by a mean 1.6 to 1.9 eV a molecule (47% to 57% of the mean size). Their spread doesn't show this error, and how it's shared among the steps is unknown.", "A random 162 steps were searched again on PET-MAD alone, about three times as hard and from another seed. In rev-vdW-DF2 its top was over 0.1 eV lower (about 14% of a typical barrier) in 24, and that much higher in 11. Only 10 of the lower ones were converged saddles that lead to the products, and those were at most 0.5 eV lower.", "As a test of the program alone, VASP made r²SCAN+rVV10 single points on the same structures for 1099 steps of smaller fragments without spin. Its barriers differed from our DFT code's by a mean 0.004 eV (0.6% of their mean size), and by at most 0.03."], "outcome": "The top is a saddle that was converged on DFT's forces, with a negative curvature along its mode. DFT relaxations from its two sides gave the structures before and after it. Those could stop at 0.05 eV/Å, so either may be a shelf and no true minimum.", "top_above_the_reactants_eV": {"r²SCAN+rVV10": 0.91, "optB88-vdW": 0.68, "RPBE": 0.9}, "reaction_energy_eV": {"rev-vdW-DF2": -2.77, "r²SCAN+rVV10": -2.7, "optB88-vdW": -2.57, "RPBE": -2.41, "range": "0.36 eV, 14% of their mean size (0.20 eV without RPBE)", "signs": "agree"}, "rates": {"about": "By transition-state theory, at kT/h over the highest in free energy of the top and the two sides, with no tunnelling, diffusion or count of equivalent paths. Where two fragments meet, a constant is per site, and is to be multiplied by both coverages. The adsorbate's atoms vibrate harmonically on a rigid slab, with imaginary modes and those under 50 cm⁻¹ raised to that, which understates the entropy of what is loosely bound.", "°C": [200, 300, 400], "forward": {"rev-vdW-DF2_zero_point_change_to_the_top_eV": -0.01, "rev-vdW-DF2_prefactor_over_the_top_at_300_°C_per_s": "4.0e+12", "log10_rate_constant_per_s": {"rev-vdW-DF2": [6.4, 7.5, 8.3], "r²SCAN+rVV10": [3.0, 4.7, 5.9], "optB88-vdW": [5.5, 6.8, 7.7], "RPBE": [3.2, 4.8, 6.0], "range": [3.4, 2.8, 2.4], "range_without_RPBE": [3.4, 2.8, 2.4]}}, "backward": {"rev-vdW-DF2_zero_point_change_to_the_top_eV": -0.01, "rev-vdW-DF2_prefactor_over_the_top_at_300_°C_per_s": "6.7e+12", "log10_rate_constant_per_s": {"rev-vdW-DF2": [-22.9, -16.7, -12.3], "r²SCAN+rVV10": [-25.6, -18.9, -14.2], "optB88-vdW": [-21.6, -15.6, -11.4], "RPBE": [-22.3, -16.1, -11.8], "range": [4.0, 3.3, 2.8], "range_without_RPBE": [4.0, 3.3, 2.8]}}}, "in_rev-vdW-DF2": {"apart": {"Mo(NH3)Cl5*": "Mo to 1 Mo; Cl to 1 Mo (×4)", "Mo(NH3)Cl4*": "Mo to 4 Mo; Cl to 1 Mo (×4)", "Cl*": "Cl to 2 Mo"}, "along_the_path": {"before": {"eV_against_the_top_on_the_structures_mesh": -0.34, "parting_Mo1–Cl4_Å": 2.55, "bonded": "Mo to 2 Mo; Cl to 2 Mo (×3)"}, "top": {"eV_against_the_top_on_the_structures_mesh": 0.0, "parting_Mo1–Cl4_Å": 3.08, "bonded": "Mo to 2 Mo; Cl to 2 Mo (×3)"}, "after": {"eV_against_the_top_on_the_structures_mesh": -2.43, "parting_Mo1–Cl4_Å": 5.1, "bonded": "Mo to 4 Mo; Cl to 1 Mo (×2); Cl to 2 Mo (×2)"}}, "at_the_top": {"bonds_to_the_slab_Å": {"Mo1–Mo(s)": [2.5, 3.21], "Cl2–Mo(s)": [2.46, 2.68], "Cl4–Mo(s)": [2.51, 2.55], "Cl5–Mo(s)": [2.53, 2.59]}, "own_bonds_Å": {"Mo1–Cl2": 2.53, "Mo1–Cl3": 2.4, "Mo1–Cl5": 2.83, "Mo1–Cl6": 2.33, "Mo1–N7": 2.24}, "bader_charge_e": -1.47, "bader_charges_e": {"Mo1": 1.23, "Cl2": -0.55, "Cl3": -0.56, "Cl5": -0.62, "Cl6": -0.53, "N7": -1.04}, "work_function_eV": {"clean": 4.15, "with_it": 4.39}, "d_band_centre_of_the_bonded_atoms_when_clean_eV": -0.3, "moment_of_the_cell_μB": 0.36, "largest_move_of_a_slab_atom_Å": 0.41, "wavenumbers_cm-1": "114i 29 46 58 85 89 92 117 141 159 170 172 174 194 214 221 241 265 284 311 335 379 645 672 1186 1574 1596 3314 3419 3437", "structure_Å": "Mo1 0.00 0.00 2.34; Cl2 2.47 0.21 1.84; Cl3 0.69 2.01 3.45; Cl4 -1.83 2.39 1.69; Cl5 -1.88 -2.02 1.71; Cl6 0.80 -1.77 3.63; N7 -1.73 0.11 3.75; H8 -1.59 0.96 4.32; H9 -2.66 0.17 3.32; H10 -1.71 -0.71 4.37; Mo(s) -0.23 -0.94 0.03; Mo(s) -0.18 1.96 -0.20; Mo(s) 2.79 1.80 -0.29; Mo(s) 2.72 -1.07 -0.25; Mo(s) -3.17 1.94 -0.38; Mo(s) -3.25 -1.23 -0.26"}}, "notes": ["Past the top further bonds part, to give Mo(NH3)Cl3* + 2 Cl*, so the path doesn't end at the equation's products, and any backward rate follows only from detailed balance."], "doubts": ["Some of these results are doubtful; see the notes after them."], "notes_on_the_results": {"doubts": ["Mo(NH3)Cl5* has a moment in r²SCAN+rVV10 that differs from rev-vdW-DF2's by over 2 μB, so that energy may include the slab's own magnetism.", "Mo(NH3)Cl4* has a moment in r²SCAN+rVV10 that differs from rev-vdW-DF2's by over 2 μB, so that energy may include the slab's own magnetism.", "The top has a moment in r²SCAN+rVV10 that differs from rev-vdW-DF2's by over 2 μB, so that energy may include the slab's own magnetism."]}, "run_times": ["a search for a fragment's poses with the learned potential PET-MAD (118 atoms): 2,143 s on 16 vCPUs (Intel Xeon).", "a search for a step's saddles with the learned potential PET-MAD (118 atoms): 2,083 s on 16 vCPUs (AMD EPYC).", "rev-vdW-DF2 search for a saddle and its ends in our DFT code, with the learned potential PET-MAD choosing the steps, 2 runs (118 atoms): 1,654 to 3,769 s each on 16 vCPUs (AMD EPYC).", "rev-vdW-DF2 relaxation of a slab in our DFT code (108 atoms): 56 s on 16 vCPUs (AMD EPYC).", "rev-vdW-DF2 single point on a slab in our DFT code, with a search for lower electronic states, 2 runs (108 atoms): 31 to 1,487 s each on 16 vCPUs (AMD EPYC, Intel Xeon).", "r²SCAN+rVV10 single point on a slab in our DFT code, with a search for lower electronic states (108 atoms): 227 s on 16 vCPUs (AMD EPYC).", "optB88-vdW single point on a slab in our DFT code, with a search for lower electronic states (108 atoms): 95 s on 16 vCPUs (Intel Xeon).", "RPBE single point on a slab in our DFT code, with a search for lower electronic states (108 atoms): 122 s on 16 vCPUs (Intel Xeon).", "searches for saddles and their ends with a learned potential, and not DFT (118 atoms): 38 s on one shared H100.", "rev-vdW-DF2 single point on a slab in our DFT code, with a search for lower electronic states (118 atoms): 589 s on 32 vCPUs (Intel Xeon).", "r²SCAN+rVV10 single point on a slab in our DFT code, with a search for lower electronic states (118 atoms): 522 s on 32 vCPUs (AMD EPYC).", "optB88-vdW single point on a slab in our DFT code, with a search for lower electronic states (118 atoms): 283 s on 32 vCPUs (AMD EPYC).", "RPBE single point on a slab in our DFT code, with a search for lower electronic states (118 atoms): 219 s on 32 vCPUs (AMD EPYC).", "rev-vdW-DF2 force constants of an adsorbate by finite differences in our DFT code, 2 runs (118 atoms): 1,092 to 1,187 s each on 16 vCPUs (AMD EPYC)."]}